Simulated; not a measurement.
{"subject": "Diffusion of one Ir adatom on Ta(100)", "series": ["Adatoms on Ta(100), in which the adatom changes", "Ir adatoms on metals' bcc (100) faces, in which the substrate's metal changes"], "substrate": "The cell has Ta₉₆ and one adatom, in 13.18 × 13.18 Å at 90°, and is 23.7 Å high. It was cut from the bcc crystal (a = 3.294 Å in r²SCAN+rVV10), and its lowest 32 atoms are held. The clean slab was relaxed in each semilocal method, also from one random shake, which found nothing lower by over 0.02 eV. No other reconstruction was tried, whatever the real face does.", "method": {"r²SCAN+rVV10": "Plane-wave PAW in the DFT code, with a cutoff of 570 eV (the middle of a smooth one), 3 × 3 k-points centred on Γ, Gaussian smearing of 0.15 eV extrapolated to zero, and a dipole correction. Sites and saddles were run without spin, unless a test of each found a lower magnetic state. Each site and saddle is converged to 0.03 eV/Å on DFT's own forces, and each saddle's DFT curvature along its path is negative or nearly zero, unless a doubt says otherwise. Forces had an SCF tolerance of 1e-6 eV an atom, which is looser than the default. Each energy had the default, and the program's search for lower electronic states.", "PBEsol": "Converged in the same way at its own lattice constant (-0.4%), with a cutoff of 420 eV. Its points began at r²SCAN+rVV10's, and it had no search of its own for other sites or paths.", "RPBE": "Converged in the same way at its own lattice constant (+1.4%), with a cutoff of 420 eV. Its points began at r²SCAN+rVV10's, and it had no search of its own for other sites or paths.", "search": "The learned potential PET-MAD-S v1.6.0 and then PET-OMat-S v1.0.0, corrected to this case's 35 r²SCAN+rVV10 points, proposed the structures. From 5 unlike places it found 1 site and traced 2 paths between sites, and 2 exchanges with one surface atom, of which DFT followed the lowest if it came within about 0.6 eV of the hops. Every energy here is DFT's, but which sites a saddle joins, and the stability of each point in other directions, rest on that corrected potential.", "left_out": "The energies have no zero-point or thermal part, and no spin–orbit coupling. The cell is neutral, and the surface has no defects but those named."}, "known_errors": ["Against 87 measured barriers on flat faces, mostly of metals, r²SCAN+rVV10's median error is 26% (0.08 eV), more often too high than too low, which misses our mark of 20%. Between cases that share an adatom or a substrate and differ by over 0.1 eV, it has the right order in 169 of 186 pairs, with a mean error of 47% of the mean difference. The measurements have errors too, and those of different laboratories sometimes differ severalfold. On the 67 that all three have, the median errors are 25% in r²SCAN+rVV10, 26% in PBEsol and 19% in RPBE.", "Against 26 measured adsorption energies of metal atoms, nearly all on metals, r²SCAN+rVV10's median error is 26% (0.53 eV; always guessing the measured median gives 15%), and it binds too strongly in 21. That misses our mark of 10%.", "A harder search from other starts, begun on another potential, was made for 24 random cases of this sort. It changed none of 31 barriers by over 0.03 eV, and 2 more had a value in only one of the searches. Rearranged structures are only met by chance, and it met one over 0.1 eV below the usual search's lowest in 1 of those cases. In one its lowest site was 1.6 eV (20%) higher.", "In 15 random cases on flat metals, two more layers with a finer k-mesh and more vacuum changed barriers by a mean of 0.01 eV (2% of their mean size) and at most 0.03 eV, and adsorption energies by a mean of 0.04 eV (1% or less of their mean size) and at most 0.14 eV. In 1 case the larger cell gave no barrier. In one more the two cells' lowest sites were unlike structures, 2.8 eV apart.", "In 11 random cases on flat metals, a wider cell changed barriers by a mean of 0.01 eV (3% of their mean size) and at most 0.07 eV, and adsorption energies by a mean of 0.04 eV (1% of their mean size) and at most 0.11 eV. In one more the two cells' lowest sites were unlike structures, 1.1 eV apart."], "meanings": "An adsorption energy is from the clean slab and the free atom, and is negative where the atom binds. A barrier for hopping is the highest saddle on the lowest route that was found from the adatom's lowest site to a copy of it, less that site's energy. A structure counts as rearranged, and not as a site, if an atom of the slab has left its place, or if the adatom lies over 2 Å below where it would touch the slab from above (by covalent radii). In an exchange the adatom takes a surface atom's place, and that atom becomes the adatom. Its barrier also counts from the lowest site.", "energies_eV": {"barrier for hopping, in the easiest direction": {"r²SCAN+rVV10": 2.072, "PBEsol": 2.006, "RPBE": 2.042}, "barrier for exchange with a surface atom": {"r²SCAN+rVV10": 2.033, "PBEsol": 1.961, "RPBE": 2.023}, "adsorption energy": {"r²SCAN+rVV10": -9.084, "PBEsol": -9.744, "RPBE": -8.188}, "energy after an exchange, from the adatom's lowest site": {"r²SCAN+rVV10": 1.293}}, "agreement_between_methods": ["The barrier for hopping spans 0.066 eV among these 3 methods, or 3% of their mean size.", "The adsorption energy spans 1.556 eV among these 3 methods, or 17% of their mean size.", "Of the easiest hop and exchange, exchange is lower in r²SCAN+rVV10 and PBEsol, while the two lie within 0.02 eV in RPBE.", "They agree on the sign of each energy that more than one of them gives."], "rates_per_second": {"about": "At 25, 100, 250 and 400 °C, for crossing one copy of that saddle from the site that its barrier counts from, by transition-state theory with no tunnelling or recrossing. Every method takes r²SCAN+rVV10's prefactors, which treat the adatom alone, on a held slab, as a quantum harmonic oscillator. The prefactors haven't been checked against measurements, and an error of 0.1 eV in a barrier changes a rate 49-fold at 25 °C and 5.6-fold at 400 °C.", "hopping, in the easiest direction": {"prefactor": "1.9e12, 1.9e12, 1.9e12, 1.9e12 (from vibrations of 3.0, 3.0 and 4.2 THz at the site, and 3.7 and 5.1 THz across the saddle)", "r²SCAN+rVV10": "1.8e-23, 2.0e-16, 2.1e-8, 5.9e-4", "PBEsol": "2.4e-22, 1.6e-15, 9.1e-8, 1.9e-3", "RPBE": "5.9e-23, 5.1e-16, 4.1e-8, 1.0e-3", "fastest_over_slowest": "13, 7.8, 4.3, 3.1"}, "exchange with a surface atom": {"prefactor": "1.9e12, 1.9e12, 1.9e12, 1.9e12 (assumed to be that for hopping in the easiest direction, so these rates may be tenfold off or more)", "r²SCAN+rVV10": "8.3e-23, 6.7e-16, 5.0e-8, 1.2e-3", "PBEsol": "1.4e-21, 6.3e-15, 2.5e-7, 4.0e-3", "RPBE": "1.2e-22, 9.2e-16, 6.3e-8, 1.4e-3", "fastest_over_slowest": "16, 9.4, 4.9, 3.5"}}, "routes_in_r²SCAN+rVV10": {"barrier for hopping, in the easiest direction": "Routes of this height span the whole plane. On the corrected potential one of them has 1 move, of 3.3 Å, and advances by (3.3, 0.0) Å.", "barrier for exchange with a surface atom": "On the corrected potential the Ta atom that is pushed out ends 4.4 Å from where the adatom was."}, "sites_and_saddles_in_r²SCAN+rVV10": {"lowest site": {"place": "a fourfold hollow", "nearest_neighbours_A": "4 Ta at 2.60, 1 Ta at 3.02", "height_over_the_clean_slab's_outermost_atom_A": 1.45, "most_displaced_atom_of_the_slab": "Ta, by 0.14 Å", "adatom's_Bader_charge_e": -1.41, "adatom's_Hirshfeld_moment_muB": 0.0, "change_in_the_work_function_eV": 0.02, "atoms_around_the_adatom_A": "Ir 0.00 0.00 0.00; Ta 1.57 -1.57 -1.37; Ta -1.56 -1.57 -1.37; Ta -1.56 1.57 -1.37; Ta 1.57 1.57 -1.37; Ta 0.00 0.00 -3.02"}, "saddle of the hop": {"energy_over_the_lowest_site_eV": 2.072, "nearest_neighbours_A": "2 Ta at 2.38, 2 Ta at 2.65", "height_over_the_clean_slab's_outermost_atom_A": 0.87, "most_displaced_atom_of_the_slab": "Ta, by 0.71 Å", "adatom's_Bader_charge_e": -1.52, "adatom's_Hirshfeld_moment_muB": 0.09, "cell's_moment_muB": 1.05, "change_in_the_work_function_eV": 0.22, "adatom's_rough_share_of_the_motion_along_the_path": 0.75, "atoms_around_the_adatom_A": "Ir 0.00 0.00 0.00; Ta 0.00 2.30 -0.61; Ta 0.00 -2.30 -0.61; Ta -1.55 0.00 -2.15; Ta 1.55 0.00 -2.15; Ta -3.19 -1.70 -0.84; Ta -3.19 1.70 -0.84; Ta 3.19 -1.70 -0.84; Ta 3.19 1.70 -0.84"}, "saddle of the exchange": {"energy_over_the_lowest_site_eV": 2.033, "nearest_neighbours_A": "1 Ta at 2.48, 1 Ta at 2.56, 1 Ta at 2.68, 1 Ta at 2.69, 2 Ta at 2.88", "height_over_the_clean_slab's_outermost_atom_A": 0.32, "most_displaced_atom_of_the_slab": "Ta, by 1.83 Å, with its neighbours 1 Ir at 2.56, 1 Ta at 2.66, 2 Ta at 2.69, 1 Ta at 3.05 Å", "adatom's_Bader_charge_e": -1.65, "adatom's_Hirshfeld_moment_muB": 0.0, "change_in_the_work_function_eV": 0.05, "adatom's_rough_share_of_the_motion_along_the_path": 0.58, "atoms_around_the_adatom_A": "Ir 0.00 0.00 0.00; Ta 1.07 1.07 -1.97; Ta -1.75 -1.75 0.63; Ta -0.56 2.61 -0.25; Ta 2.61 -0.56 -0.25; Ta -2.21 0.86 -1.63; Ta 0.86 -2.21 -1.63; Ta -0.65 -0.65 -3.49; Ta 2.60 2.60 -0.33; Ta -2.34 -2.34 -1.89; Ta -4.10 -0.76 -0.22; Ta -0.76 -4.10 -0.22"}, "end of the exchange": {"energy_over_the_lowest_site_eV": 1.293, "nearest_neighbours_A": "1 Ta at 2.48, 1 Ta at 2.61, 2 Ta at 2.67, 1 Ta at 2.79", "height_over_the_clean_slab's_outermost_atom_A": -0.13, "most_displaced_atom_of_the_slab": "Ta, by 2.53 Å, with its neighbours 1 Ir at 2.48, 2 Ta at 2.67, 1 Ta at 2.78, 1 Ta at 3.06 Å", "place": "in the place of the atom that it pushed out", "adatom's_Bader_charge_e": -1.64, "adatom's_Hirshfeld_moment_muB": 0.0, "change_in_the_work_function_eV": -0.2, "atoms_around_the_adatom_A": "Ir 0.00 0.00 0.00; Ta -1.33 -1.33 1.61; Ta -1.54 -1.54 -1.43; Ta -1.52 1.75 -1.32; Ta 1.75 -1.52 -1.32; Ta 1.75 1.75 -1.29; Ta 0.12 0.12 -3.04; Ta -3.16 0.06 0.24; Ta 0.06 -3.16 0.24; Ta 3.40 0.11 0.14; Ta 0.11 3.40 0.14"}}, "clean_surface": {"work_function_eV": {"r²SCAN+rVV10": 3.9, "PBEsol": 3.87, "RPBE": 3.62}, "top_layer's_d_band_centre_from_the_Fermi_level_eV": {"r²SCAN+rVV10": {"Ta": 0.92}}}, "free_atom": {"moment_muB": {"r²SCAN+rVV10": 3.0, "PBEsol": 3.0, "RPBE": 3.0}}, "run_times": ["r²SCAN+rVV10 relaxation of a bulk metal in the DFT code (1 atoms): 12 s on 8 vCPUs (AMD EPYC).", "r²SCAN+rVV10 relaxation of a clean slab (96 atoms): 1,426 s on 16 vCPUs (AMD EPYC).", "search for sites and paths on the learned potential PET-MAD-S v1.6.0 (97 atoms): 147 s on 8 vCPUs (AMD EPYC).", "r²SCAN+rVV10 single points that steer the search in the DFT code, 4 runs (97 atoms): 16 to 50 s each on one H100.", "search for sites and paths on the learned potential PET-OMat-S v1.0.0, corrected to the DFT points so far, 8 runs (97 atoms): 113 to 540 s each on 8 vCPUs (AMD EPYC, Intel Xeon).", "r²SCAN+rVV10 points that settle a minimum, and its search for lower states, in the DFT code, 2 runs (97 atoms): 92 to 93 s each on one H100.", "r²SCAN+rVV10 points that settle a saddle, and its search for lower states, in the DFT code, 4 runs (97 atoms): 96 to 397 s each on one H100.", "r²SCAN+rVV10 single point of a clean slab, with the search for lower states, in the DFT code (96 atoms): 78 s on one H100.", "r²SCAN+rVV10 states of a free atom in the DFT code (1 atoms): 242 s on 8 vCPUs (AMD EPYC).", "r²SCAN+rVV10 single points for the adatom's vibrations in the DFT code, 3 runs (97 atoms): 41 to 90 s each on one H100.", "PBEsol relaxation of a bulk metal in the DFT code (1 atoms): 8 s on 8 vCPUs (AMD EPYC).", "PBEsol relaxation of a clean slab, 2 runs (96 atoms): 50 to 502 s each on 16 vCPUs (AMD EPYC).", "PBEsol single point of a clean slab, with the search for lower states, in the DFT code (96 atoms): 601 s on 16 vCPUs (AMD EPYC).", "PBEsol states of a free atom in the DFT code (1 atoms): 30 s on 8 vCPUs (AMD EPYC).", "PBEsol points that settle a minimum, and its search for lower states, in the DFT code (97 atoms): 43 s on one H100.", "PBEsol points that settle a saddle, and its search for lower states, in the DFT code, 3 runs (97 atoms): 45 to 63 s each on one H100.", "RPBE relaxation of a bulk metal in the DFT code (1 atoms): 9 s on 8 vCPUs (AMD EPYC).", "RPBE relaxation of a clean slab, 2 runs (96 atoms): 108 to 612 s each on 16 vCPUs (AMD EPYC, Intel Xeon).", "RPBE single point of a clean slab, with the search for lower states, in the DFT code (96 atoms): 774 s on 16 vCPUs (Intel Xeon).", "RPBE states of a free atom in the DFT code (1 atoms): 49 s on 8 vCPUs (AMD EPYC).", "RPBE points that settle a minimum, and its search for lower states, in the DFT code (97 atoms): 60 s on one H100.", "RPBE points that settle a saddle, and its search for lower states, in the DFT code, 3 runs (97 atoms): 48 to 53 s each on one H100."]}